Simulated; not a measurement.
{"formula": "Ni2GeSi", "space_group": "P2_1/m", "property": "lattice thermal conductivity", "of": {"temperature_K": 600}, "method": {"name": "the phonons' Boltzmann equation with three-phonon, four-phonon and isotope scattering but none by electrons, and wave-like tunnelling between branches, on forces from r²SCAN", "program": "The DFT code, phono3py 4.13 and FourPhonon 1.3, with our own scripts for the force constants", "known_error": "In our test on six metals, against the lattice's part in published calculations that have the electrons' scattering, three came within 15% and three were about 2 to 4 times too high, and four carbides and nitrides that we checked for their high values were 4 to 9 times too high."}, "notes": ["The conductivity is the ordered model's. Scattering by disorder is left out, so the disordered alloy's may be several times lower, above all where it mixes unlike masses.", "The conductivity is a mean over directions, for the perfect lattice as it is at 0 K, whether or not that survives to this temperature.", "The force constants were fitted to the forces in 178 randomly displaced supercells, without the long-range forces of Born charges, which need a gap.", "In r²SCAN the crystal has no gap, or one of under 0.1 eV. Heat that electrons carry, which is most of a good metal's, is left out, and so is their scattering of phonons. In our test, InAs, InSb and black phosphorus, whose calculated gaps are under 0.1 eV, came within 13% of their measured conductivities. Cu, TiC and θ-TaN came within 15% of the lattice's part in published calculations that have that scattering, but W was 4 times as high. Al was about 2 to 3.5 times as high as published even without it. TiN, HfN, TaC and NbC, which were checked for their high values, were 4 to 9 times as high as published lattice parts.", "The strongest bonds set the cubic forces' share, which says little of a loosely held atom.", "The carriers' medians are weighted by the heat that each mode carries, and that of the free path needn't be the product of the other two. These medians follow whichever modes still carry the heat, so more scattering can raise them.", "Branches are counted from the lowest at each wavevector.", "The phonons' mesh has 1,215 wavevectors, and a listed mode's share of the heat is that of all its equivalent wavevectors together. The modes nearest Γ also stand for the longer waves that the mesh misses, so their shares, and those of the lowest frequencies, depend on the mesh.", "Tunnelling between branches is in the conductivity, and is left out of the shares of the heat and of the medians. Tunnelling isn't calculated again for any figure in grains, with one isotope or without four-phonon scattering.", "The grains' walls are taken to scatter every phonon.", "The heat capacity and the diffusivity too are the vibrations' alone.", "The supercells' electrons are smeared by 0.2 eV, which weakens any anomaly that comes from the Fermi surface.", "Wavevectors q are in the reciprocal axes of the conventional cell."], "structure": {"cell": {"a": 5.214, "b": 3.381, "c": 5.72, "beta": 90.08}, "sites": [["Ni", "2e", 0.001, 0.25, 0.2977], ["Ni", "2e", 0.5109, 0.25, 0.1806], ["Ge", "2e", 0.6874, 0.25, 0.588], ["Si", "2e", 0.1834, 0.25, 0.9211]], "relaxed_in": "r²SCAN", "starting_structure": "an ordered model of a disordered alloy, made by putting other elements into a structure from the Materials Project or the Crystallography Open Database and relaxing it with the learned potential PET-OMat"}, "values": {"conductivity_W_per_m_K": 3.7, "conductivity_by_axis_W_per_m_K": {"a": 4.0, "b": 3.5, "c": 3.4}, "isotopically_pure_conductivity_W_per_m_K": 3.7, "conductivity_in_100_nm_grains_W_per_m_K": 2.9, "lattice_thermal_diffusivity_mm2_per_s": 1.1, "isochoric_heat_capacity_MJ_per_m3_K": 3.2, "heat_carriers": {"median_free_path_nm": 13, "median_speed_km_per_s": 3.2, "median_lifetime_ps": 3.3, "percent_of_heat_capacity_that_carries_half_the_heat": 0.99}, "frequency_below_which_heat_is_carried_cm-1": {"50%": 75, "90%": 175}, "percent_of_heat_by_frequency_cm-1": {"0 to 25": 4, "25 to 50": 25, "50 to 75": 19, "75 to 100": 19, "100 to 125": 10, "125 to 150": 6, "150 to 175": 6, "175 to 200": 5, "200 to 225": 2, "over 225": 3}, "percent_of_heat_by_branch": {"1": 27, "2": 20, "3": 28, "4": 5, "5": 3, "6": 2, "7 to 24": 15}, "modes_that_carry_the_most_heat": [{"branch": 3, "at": "q = (0, 1/15, 0)", "equivalent_wavevectors": 2, "frequency_cm-1": 36, "speed_km_per_s": 5.4, "lifetime_ps": 33, "percent_of_heat": 3.4}, {"branch": 3, "at": "q = (1/9, 0, 0)", "equivalent_wavevectors": 2, "frequency_cm-1": 42, "speed_km_per_s": 5.9, "lifetime_ps": 20, "percent_of_heat": 2.8}, {"branch": 3, "at": "q = (0, 0, 1/9)", "equivalent_wavevectors": 2, "frequency_cm-1": 35, "speed_km_per_s": 5.5, "lifetime_ps": 25, "percent_of_heat": 2.6}, {"branch": 3, "at": "q = (0, 1/15, 1/9)", "equivalent_wavevectors": 4, "frequency_cm-1": 55, "speed_km_per_s": 5.8, "lifetime_ps": 9.1, "percent_of_heat": 1.9}, {"branch": 2, "at": "q = (0, 0, 1/9)", "equivalent_wavevectors": 2, "frequency_cm-1": 27, "speed_km_per_s": 4.5, "lifetime_ps": 26, "percent_of_heat": 1.8}, {"branch": 2, "at": "q = (1/9, 0, 0)", "equivalent_wavevectors": 2, "frequency_cm-1": 30, "speed_km_per_s": 4.2, "lifetime_ps": 23, "percent_of_heat": 1.6}, {"branch": 3, "at": "q = (1/9, 1/15, 0)", "equivalent_wavevectors": 4, "frequency_cm-1": 64, "speed_km_per_s": 6.3, "lifetime_ps": 5.3, "percent_of_heat": 1.4}, {"branch": 1, "at": "q = (0, 1/15, 1/9)", "equivalent_wavevectors": 4, "frequency_cm-1": 22, "speed_km_per_s": 2.4, "lifetime_ps": 36, "percent_of_heat": 1.3}], "heat_capacity_weighted_anharmonic_linewidth_percent_of_frequency": 2.8, "cubic_forces_at_classical_thermal_displacements_percent_of_harmonic": 26, "four_phonon_percent_of_heat_carrying_phonons_scattering": 8, "tunnelling_percent_of_conductivity": 8}, "ground_state": {"method": "r²SCAN", "program": "dft", "energy_above_hull_meV_per_atom": 33, "magnetic_order": "none"}, "notes_on_the_results": {"notes": ["The conductivity would be 9% higher without four-phonon scattering, and unchanged in the relaxation-time approximation.", "Our own correction for the longest sound waves, which phono3py's mesh samples poorly, gives 11% of the conductivity.", "A separate calculation of its harmonic spectrum, by frozen waves, found no imaginary mode at its own wavevectors."]}, "run_times": {"this_property": ["Drawing of randomly displaced supercells: 2 s on 4 vCPUs (AMD EPYC).", "r²SCAN single point, 182 runs: from 8 s (24 atoms, 48 k-points) to 51 s (40 atoms, 80 k-points) on 16 vCPUs, summing to 68 min.", "phono3py and FourPhonon, phonon Boltzmann transport with three-phonon scattering and randomly sampled four-phonon processes, after a fit of force constants to given forces (8 atoms, 1,215 three-phonon q-points): 5.7 min on 16 vCPUs (Intel Xeon).", "Together these used 20 vCPU-hours."]}}